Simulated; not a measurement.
{"formula": "LaAu10Zn2", "space_group": "Fmmm", "property": "relaxed structure and formation energy", "method": {"name": "r²SCAN", "program": "dft", "known_error": "On alloys and other crystals with few anions or none in our tests, it missed measured formation enthalpies by 0.05 eV per atom and volumes by 1.5% on average. Its competing phases and elements may have used any of our builds. Put on one zero, their energies agreed within 0.13 meV per atom in nine of ten, but about one magnetic run in fifty ended in another state."}, "notes": ["A learned potential took the relaxation's first steps, and DFT finished it. No distortion of lower symmetry was looked for, except any that an order of spins or orbitals brings, so the crystal may be unstable against one.", "The values with spin–orbit coupling rest on a further run, with no atom moved. All the others leave it out.", "The hull is built from a list of measured and predicted phases of these elements, in the same method. Most of those were relaxed by a learned potential and then loosely by DFT, which in a few left the potential's cell as it was.", "In our tests the cohesive energies of 22 transition metals missed by 0.4 eV per atom on average, and a compound carries its elements' errors in proportion.", "The states at the Fermi level are averaged over about 0.1 eV.", "A label such as Au1 counts that element's sites, in the structure's order.", "The formation energy is relative to double hcp La, fcc Au and hcp Zn.", "Our list of phases has no other structure of this formula, so none was compared."], "structure": {"cell": {"a": 5.489, "b": 13.005, "c": 13.58}, "sites": [["La", "4a", 0, 0, 0], ["Au", "8e", 0.25, 0.25, 0], ["Au", "16m", 0, 0.1068, 0.3857], ["Au", "16m", 0, 0.1639, 0.1754], ["Zn", "8d", 0.25, 0, 0.25]], "relaxed_in": "r²SCAN", "before_relaxation": {"source": "a calculated one from the Alexandria database", "space_group": "Fmmm", "cell": {"a": 5.544, "b": 13.221, "c": 13.619}, "sites": [["La", "4a", 0, 0, 0], ["Au", "8e", 0.25, 0.25, 0], ["Au", "16m", 0, 0.1061, 0.3867], ["Au", "16m", 0, 0.1644, 0.1752], ["Zn", "8d", 0.25, 0, 0.25]]}}, "values": {"formation_energy_eV_per_atom": -0.326, "energy_above_hull_meV_per_atom": 21, "cohesive_energy_eV_per_atom": 3.49, "band_gap_eV": 0.0, "states_at_fermi_level_per_eV_per_atom": 0.28, "unenhanced_sommerfeld_coefficient_mJ_per_K2_per_mol_of_atoms": 0.66, "density_g_per_cm3": 15.35, "volume_Å3_per_atom": 18.64, "magnetic_order": "none", "formation_energy_with_spin_orbit_eV_per_atom": -0.329, "band_gap_with_spin_orbit_eV": 0.0, "states_at_fermi_level_with_spin_orbit_per_eV_per_atom": 0.28, "dimensions_of_bonding": 3, "is_polar": false, "nearest_neighbours_Å": {"Au–Zn": 2.68, "Au–Au": 2.74, "La–Au": 3.2}, "neighbours": {"La": "16 Au (4 at 3.20, 8 at 3.44 and 4 at 3.53 Å) and 4 Zn at 3.66 Å", "Au1": "10 Au (2 at 2.74, 4 at 2.79 and 4 at 2.97 Å) and 2 La at 3.53 Å [icosahedron]", "Au2": "2 Zn at 2.68 Å, 8 Au at 2.78 to 3.10 Å and 2 La at 3.44 Å [distorted icosahedron]", "Au3": "2 Zn at 2.73 Å, 11 Au at 2.95 to 3.54 Å and 1 La at 3.20 Å", "Zn": "8 Au (4 at 2.68 and 4 at 2.73 Å), 2 Zn at 2.74 Å and 2 La at 3.66 Å [icosahedron]"}, "lowest_mixture_of_other_formulas": [{"formula": "Au3Zn", "space_group": "Cmce", "share_of_atoms": 0.615, "formation_energy_eV_per_atom": -0.149, "structure_is_from": "the Materials Project"}, {"formula": "La14Au51", "space_group": "P-6", "share_of_atoms": 0.303, "formation_energy_eV_per_atom": -0.712, "structure_is_from": "the Materials Project"}, {"formula": "LaAu6", "space_group": "C2/c", "share_of_atoms": 0.082, "formation_energy_eV_per_atom": -0.484, "structure_is_by_analogy": true}], "energy_above_that_mixture_meV_per_atom": 21}, "notes_on_the_results": {"notes": ["The relaxed crystal is itself among the listed phases, one from Alexandria.", "No lower state came from starting with parallel spins."]}, "run_times": {"relaxation_and_ground_state": ["The learned potential PET-MAD, first guess at the structure, which DFT may not use (13 atoms): 13 s on 4 vCPUs (AMD EPYC).", "r²SCAN single point, 2 runs (13 atoms): 15 s (160 k-points, light settings) and 16 s (45 k-points, spin-polarised) on 4 vCPUs (AMD EPYC).", "r²SCAN single point, 3 runs (13 atoms): from 9 s (160 k-points, spin-polarised, light settings) to 12 s (384 k-points) on 16 vCPUs (AMD EPYC), summing to 32 s.", "r²SCAN relaxation (13 atoms, 160 k-points, 6 steps): 11 s on 16 vCPUs (AMD EPYC).", "r²SCAN single point with band energies (13 atoms, 180 k-points, bands at 160 k-points): 17 s on 16 vCPUs (AMD EPYC).", "r²SCAN single point with density of states (13 atoms, 81 k-points, 648-point k-mesh for the density of states): 14 s on 16 vCPUs (AMD EPYC).", "r²SCAN+SOC single point with density of states (13 atoms, 81 k-points, 648-point k-mesh for the density of states): 40 s on 16 vCPUs (AMD EPYC).", "Together these used 33 vCPU-minutes."]}}